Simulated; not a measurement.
{"formula": "Hf9InSn2", "space_group": "P4/mmm", "property": "orbital make-up of the electronic states", "method": {"name": "r²SCAN, with Löwdin's projections of the states", "program": "our DFT code", "known_error": "In our tests on 61 crystals, our DFT code and VASP agreed within 0.05 eV on a centre and 1 point on a share nine times in ten, but another choice of orbitals often changes a share by 10 to 60% of itself, and typically moves a centre by 0.1 eV, or by 0.3 for an early metal's d and 0.7 for a metal's p."}, "notes": ["Our DFT code projects the states on free atoms' orbitals, made orthogonal by Löwdin's method, and our own script averages over energy, so counts and shares are approximate.", "A shell's centre is the mean energy of the middle 80% of its filled states, over all its element's atoms, and its marks are the means around their 10% and 90% points. Its count includes its share of the bonds, so a formally empty shell has one too.", "Energies are from the Fermi level, and states are counted down to −17 eV. A shell may have gaps between its marks, so its centre is a mean and needn't be a level. Weight in a distant band can pull a mark far out, and the centre too.", "Densities of states are of both spins, and are converged to about 5%, except beside narrow peaks and in dips. Those at the Fermi level are averaged over about 0.1 eV, so beside a steep edge they take in its tail.", "The rest of the states lies in shells that aren't named, such as most elements' outer s, or in no orbital, as between the atoms. Most metals' empty p shells aren't projected on, so their neighbours' counts and shares take in part of that weight.", "These states are calculated without spin–orbit coupling, which would split Hf 5d, In 5p and Sn 5p."], "structure": {"cell": {"a": 4.412, "c": 13.267}, "sites": [["Hf", "1a", 0, 0, 0], ["Hf", "2e", 0, 0.5, 0.5], ["Hf", "2g", 0, 0, 0.3325], ["Hf", "4i", 0, 0.5, 0.1667], ["In", "1c", 0.5, 0.5, 0], ["Sn", "2h", 0.5, 0.5, 0.3345]], "relaxed_in": "r²SCAN", "starting_structure": "a calculated one from the Alexandria database"}, "values": {"filled_shells": {"Hf 5d": {"electrons_per_atom": 3.1, "centre_eV": -1.73, "lower_mark_eV": -4.6, "upper_mark_eV": -0.3}, "In 5s": {"electrons_per_atom": 1.0, "centre_eV": -6.59, "lower_mark_eV": -7.8, "upper_mark_eV": -4.1}, "In 5p": {"electrons_per_atom": 2.5, "centre_eV": -2.76, "lower_mark_eV": -5.1, "upper_mark_eV": -0.9}, "Sn 5s": {"electrons_per_atom": 1.2, "centre_eV": -8.51, "lower_mark_eV": -9.4, "upper_mark_eV": -6.0}, "Sn 5p": {"electrons_per_atom": 3.0, "centre_eV": -3.37, "lower_mark_eV": -5.3, "upper_mark_eV": -1.3}}, "states_at_the_fermi_level_per_eV_per_atom": 0.58, "mean_states_per_eV_per_atom_in_ranges_from_the_fermi_level": {"−1.5 to 0 eV": 0.89, "−0.3 to 0 eV": 0.84, "0 to 0.3 eV": 0.8, "0 to 1.5 eV": 0.74}, "shares_at_the_fermi_level_percent": {"Hf 5d": 76, "Sn 5p": 7, "In 5p": 4, "the rest": 13}, "states_at_the_fermi_level_per_eV_per_atom_of_its_element": {"Hf 5d": 0.58, "In 5s": 0.011, "In 5p": 0.29, "Sn 5s": 0.01, "Sn 5p": 0.23}}, "ground_state": {"method": "r²SCAN", "program": "our DFT code", "energy_above_hull_meV_per_atom": 17, "magnetic_order": "none"}, "notes_on_the_results": {"notes": ["Within 1.5 eV of the Fermi level the density of states, per eV and atom and averaged over about 0.1 eV, is highest (1.23) at +0.30 eV. It stays above half of that from +0.12 to +1.03 eV. Within 1.5 eV of the Fermi level it is lowest (0.098) at +1.35 eV."]}, "run_times": {"this_property": ["Our DFT code, r²SCAN single point with density of states (12 atoms, 192 k-points, 1,125-point k-mesh for the density of states): 41 s on 16 vCPUs (Intel Xeon)."]}}